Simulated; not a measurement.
{"material": "β-In₀.₂₅Ga₁.₇₅O₃/β-Al₁.₂₅In₀.₂₅Ga₀.₅O₃ on β-Ga₂O₃(−201)", "family": "junctions of β-Ga₂O₃'s alloys", "design": {"substrate": "beta-Ga2O3", "face": "-201", "first": "beta-In0.25Ga1.75O3", "second": "beta-Al1.25In0.25Ga0.5O3"}, "junction": "β-In₀.₂₅Ga₁.₇₅O₃/β-Al₁.₂₅In₀.₂₅Ga₀.₅O₃ on β-Ga₂O₃(−201)", "structure": "β-gallia", "substrate": "β-Ga₂O₃", "face": "(−201)", "method": {"program": "dft", "version": "0.2.0 for most permittivities and relaxations of superlattices", "settings": "PAW at 520 eV. Each layer is relaxed in r²SCAN as a strained bulk crystal. Its band edges are those of a dielectric-dependent hybrid, which is PBE0 with its share of exact exchange set once to the inverse of the layer's electronic permittivity in r²SCAN. r²SCAN adds the shifts from a finer k-mesh and from spin–orbit coupling. The potentials at the atoms of an r²SCAN superlattice line up the two layers, whose middles are held while the interfaces relax, and the barriers are the mean of its two interfaces'."}, "check_against_measurements": {"summary": "The barrier for electrons was compared with 10 measured junctions of β-(Al,Ga)₂O₃ on β-Ga₂O₃ (Bhuiyan et al., 2020, 2021 and 2023; Wakabayashi et al., 2018), each a valence offset from photoemission plus measured gaps, with up to 52% Al, which was rounded to eighths. Its mean error was 0.07 eV in a value and 0.12 eV in a change between two junctions, but nine of the ten come from one laboratory and are uncertain by 0.15 to 0.2 eV, and four are on (100), which isn't offered here since its calculated value depends by up to 0.2 eV on where the alloy's cell is cut. The barrier for holes, on which the type of alignment rests, failed its check, and the face's effect, alloys with In or more Al, other substrates and the gaps are unchecked.", "properties": {"barrier for electrons": {"bar": "met", "least_change_taken_as_resolved": "0.2 eV"}}, "failed": {"barrier for holes": "an error in a change of 0.133 eV, against a bar of 0.06 and 0.125 for predicting no change"}}, "warnings": "An alloy is one small ordered cell, the interfaces are undoped, and the atoms don't vibrate. Whether a layer could be grown, or would relax its strain, separate or take another structure, is untested.", "definitions": "The barrier for electrons is the second layer's conduction edge less the first's, and that for holes is the first's valence edge less the second's. Of the four methods, the last is the result, and the only one that the check against measurements speaks of. The substrate only sets the lattice in the plane. Strain is positive under tension, against a lattice that in an alloy is interpolated linearly between calculated ones.", "barriers_from_the_first_layer_into_the_second_eV": {"r²SCAN": {"electrons": 0.724, "holes": 0.001}, "HSE06": {"electrons": 0.652, "holes": 0.024}, "dielectric-dependent hybrid": {"electrons": 0.794, "holes": 0.293}, "that hybrid with spin–orbit coupling": {"electrons": 0.794, "holes": 0.293}}, "calculated_alignment": "straddling (type I)", "layers": [{"material": "β-In₀.₂₅Ga₁.₇₅O₃", "is_an_ordered_model_of_an_alloy": true, "strains_along_the_cell_vectors_in_the_plane_percent": [-1.73, -1.52], "principal_strains_in_the_plane_percent": [-1.73, -1.52], "strain_along_the_growth_percent": 1.47, "mean_bonds_A": {"In–O": 2.131, "Ga–O": 1.998, "Ga–O in tetrahedra": 1.841}, "electronic_permittivity_r2scan": 3.8, "share_of_exact_exchange": 0.263, "orbitals_of_the_edges_r2scan": {"valence": {"O 2p": 0.982, "Ga 4p": 0.005, "Ga 3d": 0.007}, "conduction": {"O 2s": 0.312, "O 2p": 0.015, "In 5s": 0.106, "Ga 4s": 0.551, "Ga 4p": 0.015}}, "gap_eV": {"r²SCAN": 2.869, "HSE06": 4.012, "dielectric-dependent hybrid": 4.871, "that hybrid with spin–orbit coupling": 4.871}, "structure_before_relaxing_A": {"symbols": ["O", "O", "O", "O", "O", "O", "O", "O", "O", "O", "O", "O", "In", "Ga", "Ga", "Ga", "Ga", "Ga", "Ga", "Ga"], "cell": [[14.736743, 0.0, 0.0], [0.0, 3.039, 0.0], [3.49554, 0.0, 4.776452]], "positions": [[3.307989, 0.0, 1.03649], [10.67636, 1.5195, 1.03649], [13.0742, 0.0, 1.050819], [5.705828, 1.5195, 1.050819], [8.235743, 0.0, 1.26576], [15.604115, 1.5195, 1.26576], [9.99654, 0.0, 3.510692], [2.628169, 1.5195, 3.510692], [5.158084, 0.0, 3.725632], [12.526455, 1.5195, 3.725632], [14.924294, 0.0, 3.739962], [7.555923, 1.5195, 3.739962], [5.031466, 0.0, 0.028659], [12.399838, 1.5195, 0.028659], [13.200817, 0.0, 4.747793], [5.832445, 1.5195, 4.747793], [14.756219, 0.0, 1.838934], [7.387848, 1.5195, 1.838934], [3.476064, 0.0, 2.937518], [10.844436, 1.5195, 2.937518]]}, "structure_after_relaxing_A": {"symbols": ["O", "O", "O", "O", "O", "O", "O", "O", "O", "O", "O", "O", "In", "Ga", "Ga", "Ga", "Ga", "Ga", "Ga", "Ga"], "cell": [[14.736743, 0.0, 0.0], [0.0, 3.039, 0.0], [3.434852, 0.0, 4.799467]], "positions": [[3.158872, 0.0, 1.077768], [10.693523, 1.5195, 0.992275], [13.031119, 0.0, 1.060572], [5.746108, 1.5195, 1.242337], [8.277822, -0.0, 1.256624], [15.507452, 1.5195, 1.295759], [10.113248, -0.0, 3.423525], [2.555837, 1.5195, 3.535228], [5.003913, 0.0, 3.806864], [12.551411, 1.5195, 3.733213], [14.893311, -0.0, 3.752613], [7.410018, 1.5195, 3.72015], [5.070134, -0.0, 0.001222], [12.417858, 1.5195, -0.011127], [13.17319, 0.0, 4.773015], [5.647355, 1.5195, 4.807818], [14.676385, 0.0, 1.891449], [7.440433, 1.5195, 1.869412], [3.389092, -0.0, 2.931362], [10.958874, 1.5195, 2.834595]]}}, {"material": "β-Al₁.₂₅In₀.₂₅Ga₀.₅O₃", "is_an_ordered_model_of_an_alloy": true, "strains_along_the_cell_vectors_in_the_plane_percent": [0.58, 1.13], "principal_strains_in_the_plane_percent": [0.58, 1.13], "strain_along_the_growth_percent": -0.6, "mean_bonds_A": {"In–O": 2.133, "Al–O": 1.959, "Al–O in tetrahedra": 1.786, "Ga–O in tetrahedra": 1.841}, "electronic_permittivity_r2scan": 3.32, "share_of_exact_exchange": 0.302, "orbitals_of_the_edges_r2scan": {"valence": {"O 2p": 0.978, "Al 3p": 0.013}, "conduction": {"O 2s": 0.278, "O 2p": 0.112, "In 5s": 0.177, "In 5p": 0.006, "Al 3s": 0.158, "Al 3p": 0.015, "Ga 4s": 0.25}}, "gap_eV": {"r²SCAN": 3.594, "HSE06": 4.688, "dielectric-dependent hybrid": 5.958, "that hybrid with spin–orbit coupling": 5.958}, "structure_before_relaxing_A": {"symbols": ["O", "O", "O", "O", "O", "O", "O", "O", "O", "O", "O", "O", "In", "Al", "Al", "Al", "Al", "Ga", "Al", "Ga"], "cell": [[14.736743, 0.0, 0.0], [0.0, 3.039, 0.0], [3.374731, 0.0, 4.610527]], "positions": [[3.281773, 0.0, 1.000484], [10.650145, 1.5195, 1.000484], [13.047622, 0.0, 1.014316], [5.67925, 1.5195, 1.014316], [8.203728, 0.0, 1.22179], [15.5721, 1.5195, 1.22179], [9.907746, 0.0, 3.388737], [2.539374, 1.5195, 3.388737], [5.063853, 0.0, 3.596211], [12.432225, 1.5195, 3.596211], [14.829701, 0.0, 3.610043], [7.461329, 1.5195, 3.610043], [5.030741, 0.0, 0.027663], [12.399113, 1.5195, 0.027663], [13.080733, 0.0, 4.582864], [5.712362, 1.5195, 4.582864], [14.709708, 0.0, 1.775053], [7.341336, 1.5195, 1.775053], [3.401766, 0.0, 2.835474], [10.770138, 1.5195, 2.835474]]}, "structure_after_relaxing_A": {"symbols": ["O", "O", "O", "O", "O", "O", "O", "O", "O", "O", "O", "O", "In", "Al", "Al", "Al", "Al", "Ga", "Al", "Ga"], "cell": [[14.736743, 0.0, 0.0], [0.0, 3.039, 0.0], [3.447708, 0.0, 4.60645]], "positions": [[3.0753, 0.0, 1.084934], [10.786564, 1.5195, 0.924691], [13.107304, 0.0, 0.940827], [5.779257, 1.5195, 1.164332], [8.39923, 0.0, 1.19437], [15.461669, 1.5195, 1.250026], [10.146071, 0.0, 3.333217], [2.551399, 1.5195, 3.383127], [4.890428, 0.0, 3.708285], [12.624684, 1.5195, 3.63986], [14.911138, 0.0, 3.560361], [7.292937, 1.5195, 3.579047], [4.986495, 0.0, 0.007771], [12.436574, 1.5195, -0.031652], [13.289766, 0.0, 4.57305], [5.584055, 1.5195, 4.620743], [14.695327, 0.0, 1.755765], [7.491988, 1.5195, 1.723781], [3.319764, 0.0, 2.875812], [11.014566, 1.5195, 2.776159]]}}], "superlattice": {"thicknesses_A": {"β-Al₁.₂₅In₀.₂₅Ga₀.₅O₃": 13.8, "β-In₀.₂₅Ga₁.₇₅O₃": 14.4}, "atoms_held": [1, 4, 7, 10, 13, 16, 19, 22, 25, 28, 31, 34, 37, 40, 43, 46, 49, 52, 55, 58, 61, 64, 67, 70, 73, 76, 79, 82, 85, 88, 91, 94, 97, 100, 103, 106, 109, 112, 115, 118], "structure_before_relaxing_A": {"symbols": ["O", "O", "O", "O", "O", "O", "O", "O", "O", "O", "O", "O", "O", "O", "O", "O", "O", "O", "O", "O", "O", "O", "O", "O", "O", "O", "O", "O", "O", "O", "O", "O", "O", "O", "O", "O", "In", "In", "In", "Al", "Al", "Al", "Al", "Al", "Al", "Al", "Al", "Al", "Al", "Al", "Al", "Ga", "Ga", "Ga", "Al", "Al", "Al", "Ga", "Ga", "Ga", "O", "O", "O", "O", "O", "O", "O", "O", "O", "O", "O", "O", "O", "O", "O", "O", "O", "O", "O", "O", "O", "O", "O", "O", "O", "O", "O", "O", "O", "O", "O", "O", "O", "O", "O", "O", "In", "In", "In", "Ga", "Ga", "Ga", "Ga", "Ga", "Ga", "Ga", "Ga", "Ga", "Ga", "Ga", "Ga", "Ga", "Ga", "Ga", "Ga", "Ga", "Ga", "Ga", "Ga", "Ga"], "cell": [[14.736743, 0.0, 0.0], [0.0, 3.039, 0.0], [5.910937, 0.0, 28.217751]], "positions": [[3.0753, 0.0, 1.084934], [6.523008, 0.0, 5.691384], [9.970716, 0.0, 10.297834], [10.786564, 1.5195, 0.924691], [14.234272, 1.5195, 5.531141], [2.945237, 1.5195, 10.137591], [13.107304, 0.0, 0.940827], [1.818269, 0.0, 5.547277], [5.265977, 0.0, 10.153727], [5.779257, 1.5195, 1.164332], [9.226965, 1.5195, 5.770782], [12.674673, 1.5195, 10.377232], [8.39923, 0.0, 1.19437], [11.846938, 0.0, 5.80082], [15.294646, 0.0, 10.40727], [0.724926, 1.5195, 1.250026], [4.172634, 1.5195, 5.856476], [7.620342, 1.5195, 10.462926], [10.146071, 0.0, 3.333217], [13.593779, 0.0, 7.939667], [17.041487, 0.0, 12.546117], [2.551399, 1.5195, 3.383127], [5.999107, 1.5195, 7.989577], [9.446815, 1.5195, 12.596027], [4.890428, 0.0, 3.708285], [8.338136, 0.0, 8.314735], [11.785844, 0.0, 12.921185], [12.624684, 1.5195, 3.63986], [16.072392, 1.5195, 8.24631], [4.783357, 1.5195, 12.85276], [14.911138, 0.0, 3.560361], [3.622103, 0.0, 8.166811], [7.069811, 0.0, 12.773261], [7.292937, 1.5195, 3.579047], [10.740645, 1.5195, 8.185497], [14.188353, 1.5195, 12.791947], [4.986495, 0.0, 0.007771], [8.434203, 0.0, 4.614221], [11.881911, 0.0, 9.220671], [18.347511, 1.5195, 28.186099], [1.147539, 1.5195, 4.574798], [4.595247, 1.5195, 9.181248], [13.289766, 0.0, 4.57305], [2.000731, 0.0, 9.1795], [5.448439, 0.0, 13.78595], [5.584055, 1.5195, 4.620743], [9.031763, 1.5195, 9.227193], [12.479471, 1.5195, 13.833643], [14.695327, 0.0, 1.755765], [3.406292, 0.0, 6.362215], [6.854, 0.0, 10.968665], [7.491988, 1.5195, 1.723781], [10.939696, 1.5195, 6.330231], [14.387404, 1.5195, 10.936681], [3.319764, 0.0, 2.875812], [6.767472, 0.0, 7.482262], [10.21518, 0.0, 12.088712], [11.014566, 1.5195, 2.776159], [14.462274, 1.5195, 7.382609], [3.173239, 1.5195, 11.989059], [13.501996, 0.0, 14.897118], [16.936848, 0.0, 19.696585], [5.634957, 0.0, 24.496052], [6.299904, 1.5195, 14.811625], [9.734756, 1.5195, 19.611092], [13.169608, 1.5195, 24.410559], [8.6375, 0.0, 14.879922], [12.072352, 0.0, 19.679389], [15.507204, 0.0, 24.478856], [16.089232, 1.5195, 15.061687], [4.787341, 1.5195, 19.861154], [8.222193, 1.5195, 24.660621], [3.884203, 0.0, 15.075974], [7.319055, 0.0, 19.875441], [10.753907, 0.0, 24.674908], [11.113833, 1.5195, 15.115109], [14.548685, 1.5195, 19.914576], [17.983537, 1.5195, 24.714043], [5.719629, 0.0, 17.242875], [9.154481, 0.0, 22.042342], [12.589333, 0.0, 26.841809], [12.898961, 1.5195, 17.354578], [16.333813, 1.5195, 22.154045], [19.768665, 1.5195, 26.953512], [15.347037, 0.0, 17.626214], [18.781889, 0.0, 22.425681], [7.479998, 0.0, 27.225148], [8.157792, 1.5195, 17.552563], [11.592644, 1.5195, 22.35203], [15.027496, 1.5195, 27.151497], [10.499692, 0.0, 17.571963], [13.934544, 0.0, 22.37143], [17.369396, 0.0, 27.170897], [17.753142, 1.5195, 17.5395], [6.451251, 1.5195, 22.338967], [9.886103, 1.5195, 27.138434], [15.413258, 0.0, 13.820572], [4.111367, 0.0, 18.620039], [7.546219, 0.0, 23.419506], [8.024239, 1.5195, 13.808223], [11.459091, 1.5195, 18.60769], [14.893943, 1.5195, 23.407157], [8.779571, 0.0, 18.592365], [12.214423, 0.0, 23.391832], [15.649275, 0.0, 28.191299], [15.990479, 1.5195, 18.627168], [19.425331, 1.5195, 23.426635], [2.212503, 1.5195, 0.008351], [10.282766, 0.0, 15.710799], [13.717618, 0.0, 20.510266], [17.15247, 0.0, 25.309733], [17.783557, 1.5195, 15.688762], [6.481666, 1.5195, 20.488229], [9.916518, 1.5195, 25.287696], [13.732216, 0.0, 16.750712], [17.167068, 0.0, 21.550179], [5.865177, 0.0, 26.349646], [6.565255, 1.5195, 16.653945], [10.000107, 1.5195, 21.453412], [13.434959, 1.5195, 26.252879]]}, "structure_after_relaxing_A": {"symbols": ["O", "O", "O", "O", "O", "O", "O", "O", "O", "O", "O", "O", "O", "O", "O", "O", "O", "O", "O", "O", "O", "O", "O", "O", "O", "O", "O", "O", "O", "O", "O", "O", "O", "O", "O", "O", "In", "In", "In", "Al", "Al", "Al", "Al", "Al", "Al", "Al", "Al", "Al", "Al", "Al", "Al", "Ga", "Ga", "Ga", "Al", "Al", "Al", "Ga", "Ga", "Ga", "O", "O", "O", "O", "O", "O", "O", "O", "O", "O", "O", "O", "O", "O", "O", "O", "O", "O", "O", "O", "O", "O", "O", "O", "O", "O", "O", "O", "O", "O", "O", "O", "O", "O", "O", "O", "In", "In", "In", "Ga", "Ga", "Ga", "Ga", "Ga", "Ga", "Ga", "Ga", "Ga", "Ga", "Ga", "Ga", "Ga", "Ga", "Ga", "Ga", "Ga", "Ga", "Ga", "Ga", "Ga"], "cell": [[14.736743, 0.0, 0.0], [0.0, 3.039, 0.0], [5.910937, 0.0, 28.217751]], "positions": [[3.137839, 0.0, 1.08819], [6.523008, 0.0, 5.691384], [9.978256, 0.0, 10.300446], [10.802272, 1.5195, 0.924292], [14.234272, 1.5195, 5.531141], [2.944793, 1.5195, 10.140552], [13.100286, 0.0, 0.93719], [1.818269, 0.0, 5.547277], [5.264869, 0.0, 10.151862], [5.751667, 1.5195, 1.148071], [9.226965, 1.5195, 5.770782], [12.682393, 1.5195, 10.387002], [8.330473, 0.0, 1.207577], [11.846938, 0.0, 5.80082], [15.293877, 0.0, 10.403318], [0.687818, 1.5195, 1.26198], [4.172634, 1.5195, 5.856476], [7.624366, 1.5195, 10.478826], [10.13731, 0.0, 3.325103], [13.593779, 0.0, 7.939667], [17.019829, 0.0, 12.547062], [2.554227, 1.5195, 3.376161], [5.999107, 1.5195, 7.989577], [9.497687, 1.5195, 12.606025], [4.899208, 0.0, 3.716877], [8.338136, 0.0, 8.314735], [11.825819, 0.0, 12.920372], [12.622259, 1.5195, 3.639519], [16.072392, 1.5195, 8.24631], [4.738493, 1.5195, 12.886628], [14.908757, 0.0, 3.567152], [3.622103, 0.0, 8.166811], [7.000568, 0.0, 12.784383], [7.281836, 1.5195, 3.593309], [10.740645, 1.5195, 8.185497], [14.22747, 1.5195, 12.812464], [5.029345, 0.0, -0.051962], [8.434203, 0.0, 4.614221], [11.889458, 0.0, 9.224987], [18.36019, 1.5195, 28.174879], [1.147539, 1.5195, 4.574798], [4.593349, 1.5195, 9.18255], [13.288506, 0.0, 4.576892], [2.000731, 0.0, 9.1795], [5.37839, 0.0, 13.833414], [5.587834, 1.5195, 4.6314], [9.031763, 1.5195, 9.227193], [12.517115, 1.5195, 13.831687], [14.669359, 0.0, 1.767639], [3.406292, 0.0, 6.362215], [6.845135, 0.0, 10.975392], [7.444717, 1.5195, 1.742661], [10.939696, 1.5195, 6.330231], [14.397753, 1.5195, 10.95627], [3.337172, 0.0, 2.880581], [6.767472, 0.0, 7.482262], [10.256744, 0.0, 12.088776], [11.011698, 1.5195, 2.772423], [14.462274, 1.5195, 7.382609], [3.152169, 1.5195, 11.995241], [13.441047, 0.0, 14.893093], [16.936848, 0.0, 19.696585], [5.62915, 0.0, 24.496283], [6.287743, 1.5195, 14.812261], [9.734756, 1.5195, 19.611092], [13.169813, 1.5195, 24.408102], [8.646953, 0.0, 14.879029], [12.072352, 0.0, 19.679389], [15.507211, 0.0, 24.481726], [16.116924, 1.5195, 15.075846], [4.787341, 1.5195, 19.861154], [8.213965, 1.5195, 24.649682], [3.95465, 0.0, 15.066027], [7.319055, 0.0, 19.875441], [10.75563, 0.0, 24.676461], [11.149715, 1.5195, 15.1024], [14.548685, 1.5195, 19.914576], [17.977609, 1.5195, 24.697605], [5.729001, 0.0, 17.251045], [9.154481, 0.0, 22.042342], [12.608246, 0.0, 26.840365], [12.896815, 1.5195, 17.361454], [16.333813, 1.5195, 22.154045], [19.722672, 1.5195, 26.946514], [15.336761, 0.0, 17.620431], [18.781889, 0.0, 22.425681], [7.442606, 0.0, 27.2302], [8.160942, 1.5195, 17.552589], [11.592644, 1.5195, 22.35203], [15.065311, 1.5195, 27.124211], [10.502054, 0.0, 17.563571], [13.934544, 0.0, 22.37143], [17.434604, 0.0, 27.160541], [17.762975, 1.5195, 17.525615], [6.451251, 1.5195, 22.338967], [9.845611, 1.5195, 27.114484], [15.367949, 0.0, 13.876366], [4.111367, 0.0, 18.620039], [7.53851, 0.0, 23.413804], [8.011625, 1.5195, 13.817008], [11.459091, 1.5195, 18.60769], [14.895765, 1.5195, 23.40562], [8.781319, 0.0, 18.588638], [12.214423, 0.0, 23.391832], [15.717037, 0.0, 28.146929], [15.987217, 1.5195, 18.617043], [19.425331, 1.5195, 23.426635], [2.177809, 1.5195, 0.013931], [10.308587, 0.0, 15.696821], [13.717618, 0.0, 20.510266], [17.159304, 0.0, 25.304943], [17.830201, 1.5195, 15.668789], [6.481666, 1.5195, 20.488229], [9.905917, 1.5195, 25.265141], [13.715403, 0.0, 16.745641], [17.167068, 0.0, 21.550179], [5.827226, 0.0, 26.352424], [6.568622, 1.5195, 16.656938], [10.000107, 1.5195, 21.453412], [13.453647, 1.5195, 26.247173]]}}, "run_times": ["r²SCAN relaxation of a strained layer in the DFT code, 2 runs (20 atoms): 43 to 44 s each on 16 vCPUs (AMD EPYC).", "r²SCAN bands and permittivity of a strained layer in the DFT code, 2 runs (20 atoms): 147 to 186 s each on 16 vCPUs (AMD EPYC).", "r²SCAN, HSE06, dielectric-dependent hybrid and spin–orbit levels of a strained layer in the DFT code, 2 runs (20 atoms): 56 to 80 s each on 16 vCPUs (AMD EPYC, Intel Xeon).", "r²SCAN relaxation of the superlattice (120 atoms): 56 s on 16 vCPUs (AMD EPYC)."]}